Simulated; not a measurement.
{"series": "Mn in place of Al at the grain boundaries of CuAl2 (θ phase)", "what_changes": "the boundary", "about": "These values are gathered from the members' own records, and the series may have further members that aren't given here. A pair of members is compared in the methods that have both. The methods disagree on it if two put it in opposite orders, each by more than any stated margin, and it's otherwise too close to tell if one is within that margin. Signs are counted likewise. A percentage is null where the mean size is within the margin. Agreement between methods doesn't show that they're right.", "quantities": [{"quantity": "segregation energy, in eV: the guest's lowest form at the boundary less its lowest in the bulk, so negative where it's bound", "methods_and_checks": ["r²SCAN relaxations, from a learned potential's search, with the other methods as single points on those structures, scaled to their own lattices. They're at 0 K, with one guest in a small periodic cell. A guest is kept to its named sort of site, in the bulk too, though it may prefer another. In our tests on 6 cases in conducting compounds, twice the area moved the lowest segregation energy by 0.03 eV on average (3% of the mean size, and at most 0.05 eV), and the change in the work of separation by 0.02 eV on average (2% of the mean size, and at most 0.03 eV). Harder searches on other potentials found a form over 0.05 eV lower, in the bulk or at the boundary, in 1 of 20 random cases, and on the faces in 1 of 20. The wider cells were of NiAl, RuAl and TiN, the searches were in those, ZrN and TaN, and neither had a silicide or an antisite. Too few measurements could be compared to pass or fail our segregation energies in conducting compounds. Against the only one, a loosely measured free energy in NiAl, r²SCAN bound the guest too strongly, by 438% of the measured size."], "members": [{"member": "(101)[010] symmetric tilt boundary", "r²SCAN": -0.13}, {"member": "(112)[1-10] symmetric tilt boundary", "r²SCAN": -0.46, "PBEsol": -0.53, "RPBE": -0.48}, {"member": "Σ5 (310)[001] symmetric tilt boundary", "r²SCAN": -0.4, "PBEsol": -0.33, "RPBE": -0.35}, {"member": "(211) twin boundary", "r²SCAN": -0.42, "PBEsol": -0.47, "RPBE": -0.43}, {"member": "metastable form of the Σ5 (310)[001] symmetric tilt boundary", "r²SCAN": -0.39, "PBEsol": -0.53, "RPBE": -0.44}]}, {"quantity": "change in the ideal work of separation, in eV for each guest, when the boundary is parted into two free faces, with the guest in its lowest form on or just under either face", "methods_and_checks": ["r²SCAN relaxations, from a learned potential's search, with the other methods as single points on those structures, scaled to their own lattices. They're at 0 K, with one guest in a small periodic cell. A guest is kept to its named sort of site, in the bulk too, though it may prefer another. In our tests on 6 cases in conducting compounds, twice the area moved the lowest segregation energy by 0.03 eV on average (3% of the mean size, and at most 0.05 eV), and the change in the work of separation by 0.02 eV on average (2% of the mean size, and at most 0.03 eV). Harder searches on other potentials found a form over 0.05 eV lower, in the bulk or at the boundary, in 1 of 20 random cases, and on the faces in 1 of 20. The wider cells were of NiAl, RuAl and TiN, the searches were in those, ZrN and TaN, and neither had a silicide or an antisite. Too few measurements could be compared to pass or fail our changes to cohesion in conducting compounds. r²SCAN had the right sign for 0 of 2 guests that mechanical tests find to strengthen NiAl's boundaries, or for 2 of 2 with the guest left where the cut finds it. No other compound was checked."], "members": [{"member": "(101)[010] symmetric tilt boundary", "r²SCAN": 0.17}, {"member": "(112)[1-10] symmetric tilt boundary", "note": "So its faces are metastable, and the value of a guest that disturbs them is unsure by up to about 0.7 eV.", "r²SCAN": 0.32, "PBEsol": 0.32, "RPBE": 0.31}, {"member": "Σ5 (310)[001] symmetric tilt boundary", "r²SCAN": 0.23, "PBEsol": 0.15, "RPBE": 0.18}, {"member": "(211) twin boundary", "r²SCAN": 0.28, "PBEsol": 0.29, "RPBE": 0.27}, {"member": "metastable form of the Σ5 (310)[001] symmetric tilt boundary", "r²SCAN": 0.21, "PBEsol": 0.34, "RPBE": 0.26}]}]}